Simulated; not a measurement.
{"material": "amorphous Si₈₃Zr₁₇ oxynitride with 76% N", "family": "silicate glasses and oxynitrides", "design": {"base": "Si", "second": "Zr", "second_percent": 17, "third": null, "third_percent": 0, "fourth": null, "fourth_percent": 0, "nitrogen": 76}, "nominal_atomic_percent": {"N": 44.97, "O": 14.2, "Si": 33.89, "Zr": 6.94}, "method": "One cell of this glass, which learned potentials quenched from the melt and DFT then relaxed. One cell's values scatter about the glass's. Springs kept the hot anions from pairing. So fast a quench leaves more disorder than a real glass has, and the composition may really crystallise or unmix. VASP then calculated the cells in r²SCAN+rVV10 at one k-point, without spin. A cell counts as relaxed if no force is over 0.15 eV/Å. A learned potential proposes how the ions follow a strain or a field, and directions in which it slides are pinned. That can leave one cell's modulus a fifth too high. The moduli are Voigt's averages, an upper bound. Neighbours are counted within 1.32 times the cation's usual distance to its three nearest anions, and their means are over the cations. The mean bond length averages each kind of bond's median. The formation energy is from the elements' crystals and molecules, whose runs had their own cutoff and k-meshes, with no correction. The electrons' responses are plain r²SCAN's. The spectrum is of independent electrons on a finer mesh, with the empty bands raised by HSE06's shift. Tauc's line is fitted where α is 30,000 to 200,000 per cm, and no gap is given where it ends well below the cells' lowest transitions. The index is at 633 nm, from ε∞ in a finite field, with that spectrum's dispersion.", "check_against_measurements": {"summary": "Against measurements on dense films and bulk glasses of oxides and oxynitrides, this method's mean error, and its root-mean-square error in a change, were: density 1% low and 5% (45 cases); Young's modulus 18% low and 21% (29 cases); index 1% high and 3% (34 cases); dielectric constant κ 3% low and 37% (76 cases); Tauc gap 13% low and 23% (31 cases, and 1 with no value). Over amorphous materials of all sorts, they were 1% high and 2% for 50 bond lengths, and 1% high and 13% for 53 coordination numbers. No formation energy or thermal conductivity was compared.", "properties": {"density": {"bar": "met", "least_change_taken_as_resolved": "12%"}, "Young's modulus": {"bar": "missed, with an error in a change of 21% (23% among films), against a bar of 11% and 64% for predicting no change", "least_change_taken_as_resolved": "26%"}, "refractive index": {"bar": "missed, with an error in a change of 4.1% among films, against a bar of 3.5% and 19% for predicting no change", "least_change_taken_as_resolved": "7%"}, "dielectric constant κ": {"bar": "missed, with an error in a change of 37% (45% among films), against a bar of 15% and 90% for predicting no change", "least_change_taken_as_resolved": "45%"}, "Tauc gap": {"bar": "missed, with an error in a change of 23%, against a bar of 9% and 39% for predicting no change", "least_change_taken_as_resolved": "26%"}, "mean bond length": {"bar": "missed, with an error in a change of 2.7% among films, against a bar of 2% and 22% for predicting no change", "least_change_taken_as_resolved": "4%"}, "mean coordination number": {"bar": "missed, with an error in a change of 13% (15% among films), against a bar of 10% and 69% for predicting no change", "least_change_taken_as_resolved": "17%"}}}, "atoms_in_the_cell": {"N": 44, "O": 14, "Si": 33, "Zr": 7}, "density_g_per_cm3": 3.373, "youngs_modulus_gpa": 173.434, "mean_coordination": 4.375, "mean_bond_length_angstrom": 1.834, "formation_energy_ev_per_atom": -1.54, "bulk_modulus_gpa": 118.547, "shear_modulus_gpa": 69.033, "failures": [], "structure_from_the_learned_potential": {"cubic_cell_side_angstrom": 10.588, "positions_angstrom": {"N": [[5.822, 5.048, 10.358], [4.039, 2.955, 10.198], [7.259, 0.763, 8.848], [9.191, 2.411, 9.022], [8.645, 5.28, 10.239], [8.415, 1.925, 6.28], [8.951, 4.596, 5.355], [0.765, 5.717, 9.188], [5.836, 9.521, 2.111], [0.173, 8.219, 3.268], [7.263, 4.71, 7.883], [1.568, 3.309, 9.45], [8.017, 7.007, 6.734], [10.036, 9.687, 0.92], [3.878, 5.207, 8.451], [3.398, 8.025, 9.421], [2.517, 3.66, 3.218], [3.944, 6.322, 4.061], [1.409, 5.758, 4.263], [8.191, 9.052, 3.056], [7.414, 2.963, 3.889], [5.646, 2.565, 6.168], [10.467, 2.673, 4.353], [4.748, 7.236, 1.069], [0.195, 3.518, 7.04], [6.626, 0.659, 4.047], [9.598, 10.276, 7.823], [6.677, 9.285, 10.264], [6.572, 5.369, 5.161], [8.799, 5.186, 2.71], [3.452, 4.208, 5.756], [7.187, 9.0, 7.562], [7.242, 6.984, 0.976], [3.196, 2.561, 7.565], [6.113, 8.147, 4.706], [2.028, 8.004, 1.437], [4.665, 10.011, 7.964], [6.331, 2.844, 1.349], [9.103, 7.748, 8.993], [1.818, 9.499, 7.756], [7.878, 0.786, 1.496], [5.382, 6.932, 7.337], [10.083, 6.958, 0.838], [2.947, 5.486, 0.329]], "O": [[0.917, 1.301, 8.299], [2.532, 6.85, 7.111], [5.246, 0.761, 0.185], [9.846, 0.134, 3.572], [0.658, 0.461, 5.748], [3.497, 1.579, 4.791], [2.101, 8.628, 5.273], [9.03, 9.079, 5.572], [0.554, 4.331, 1.162], [6.072, 5.58, 2.796], [0.036, 7.756, 6.86], [2.877, 0.519, 9.649], [3.976, 1.677, 2.155], [1.65, 1.013, 3.199]], "Si": [[1.42, 4.754, 10.458], [6.439, 10.568, 0.866], [2.888, 2.101, 9.175], [6.089, 8.263, 0.993], [9.017, 10.276, 2.137], [9.075, 8.427, 7.151], [7.909, 5.384, 6.393], [8.697, 6.084, 1.296], [7.823, 4.605, 3.972], [0.34, 8.256, 1.551], [9.679, 3.119, 5.798], [0.184, 2.743, 8.544], [0.647, 0.057, 7.338], [3.24, 9.739, 8.752], [7.008, 1.901, 2.648], [9.996, 6.45, 9.774], [6.195, 10.053, 8.499], [6.953, 1.932, 5.248], [4.173, 4.647, 10.036], [3.926, 2.475, 6.052], [3.853, 6.93, 8.148], [0.442, 1.108, 4.269], [4.845, 2.181, 0.881], [5.862, 5.937, 1.211], [2.927, 2.046, 3.316], [6.625, 9.529, 3.652], [8.534, 1.225, 7.861], [3.141, 7.254, 0.404], [9.527, 8.941, 4.087], [2.947, 4.922, 4.269], [5.595, 6.468, 4.172], [6.496, 7.918, 6.43], [1.59, 8.159, 6.721]], "Zr": [[2.197, 7.56, 3.638], [5.293, 4.58, 6.897], [7.584, 3.543, 9.887], [1.996, 4.54, 7.409], [8.834, 9.696, 9.759], [7.183, 6.653, 8.911], [0.386, 4.376, 3.157]]}}, "structure_relaxed_by_dft": {"cubic_cell_side_angstrom": 10.58, "positions_angstrom": {"N": [[5.818, 5.038, 10.336], [4.035, 2.949, 10.182], [7.241, 0.799, 8.844], [9.194, 2.403, 9.021], [8.641, 5.271, 10.227], [8.411, 1.934, 6.27], [8.943, 4.603, 5.341], [0.772, 5.717, 9.183], [5.856, 9.503, 2.093], [0.167, 8.177, 3.269], [7.267, 4.696, 7.885], [1.566, 3.305, 9.444], [7.99, 7.008, 6.762], [10.03, 9.657, 0.914], [3.871, 5.204, 8.433], [3.378, 8.019, 9.421], [2.507, 3.667, 3.22], [3.93, 6.324, 4.066], [1.406, 5.755, 4.304], [8.19, 9.036, 3.064], [7.39, 2.966, 3.875], [5.653, 2.566, 6.161], [10.456, 2.672, 4.34], [4.746, 7.223, 1.055], [0.196, 3.528, 7.03], [6.629, 0.658, 4.027], [9.594, 10.276, 7.82], [6.675, 9.272, 10.232], [6.569, 5.373, 5.157], [8.779, 5.182, 2.71], [3.458, 4.204, 5.758], [7.199, 9.07, 7.49], [7.225, 6.959, 0.969], [3.215, 2.567, 7.565], [6.108, 8.131, 4.705], [2.029, 7.995, 1.448], [4.661, 9.978, 7.967], [6.345, 2.838, 1.324], [9.085, 7.757, 9.003], [1.815, 9.494, 7.755], [7.879, 0.773, 1.49], [5.386, 6.937, 7.363], [10.083, 6.935, 0.846], [2.944, 5.478, 0.32]], "O": [[0.936, 1.316, 8.27], [2.539, 6.857, 7.095], [5.236, 0.755, 0.184], [9.862, 0.12, 3.553], [0.655, 0.46, 5.735], [3.491, 1.584, 4.784], [2.063, 8.639, 5.274], [9.046, 9.067, 5.574], [0.55, 4.309, 1.17], [6.042, 5.556, 2.802], [0.019, 7.749, 6.891], [2.861, 0.516, 9.652], [3.998, 1.687, 2.162], [1.654, 1.015, 3.181]], "Si": [[1.416, 4.742, 10.455], [6.441, 10.556, 0.848], [2.877, 2.095, 9.164], [6.085, 8.248, 0.979], [9.016, 10.253, 2.136], [9.041, 8.434, 7.157], [7.909, 5.387, 6.393], [8.691, 6.073, 1.292], [7.796, 4.607, 3.968], [0.342, 8.237, 1.558], [9.674, 3.123, 5.789], [0.187, 2.746, 8.537], [0.645, 0.062, 7.325], [3.231, 9.729, 8.756], [7.014, 1.898, 2.635], [9.996, 6.456, 9.768], [6.2, 10.067, 8.484], [6.951, 1.928, 5.233], [4.169, 4.639, 10.015], [3.927, 2.468, 6.051], [3.85, 6.933, 8.149], [0.446, 1.109, 4.254], [4.846, 2.183, 0.871], [5.846, 5.913, 1.212], [2.929, 2.054, 3.307], [6.62, 9.512, 3.646], [8.526, 1.236, 7.851], [3.135, 7.245, 0.41], [9.524, 8.91, 4.09], [2.94, 4.919, 4.278], [5.58, 6.467, 4.175], [6.48, 7.932, 6.438], [1.57, 8.154, 6.726]], "Zr": [[2.201, 7.563, 3.648], [5.297, 4.557, 6.897], [7.581, 3.533, 9.856], [1.996, 4.548, 7.386], [8.851, 9.696, 9.754], [7.172, 6.616, 8.943], [0.371, 4.391, 3.171]]}}, "run_times": ["melt and quench on the learned potential PET-MAD-S 1.6 (with VASP's single points, to correct its pressure), 6 runs (98 atoms): 4,799 to 6,306 s each on 4 vCPUs (AMD EPYC).", "r²SCAN+rVV10 relaxation in VASP, 6 runs (98 atoms): 204 to 442 s each on 16 vCPUs (AMD EPYC, Intel Xeon).", "r²SCAN response to a field in VASP, 4 runs (98 atoms): 706 to 1,336 s each on 16 vCPUs (AMD EPYC, Intel Xeon).", "r²SCAN+rVV10 force constants in VASP, 4 runs (98 atoms): 330 to 584 s each on 16 vCPUs (AMD EPYC).", "r²SCAN+rVV10 elastic constants in VASP, 6 runs (98 atoms): 629 to 1,183 s each on 16 vCPUs (AMD EPYC).", "HSE06 levels in VASP, 4 runs (98 atoms): 86 to 230 s each on 16 vCPUs (AMD EPYC).", "r²SCAN optical spectrum in VASP, 4 runs (98 atoms): 420 to 668 s each on 16 vCPUs (AMD EPYC, Intel Xeon)."]}